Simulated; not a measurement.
{"formula": "NiIr3", "space_group": "I4/mmm", "property": "core-level shift in X-ray photoemission", "of": {"line": "Ir 4f", "reference": "iridium, in space group 225"}, "method": {"name": "r²SCAN without spin–orbit coupling, with a core electron lifted to the Fermi level on one atom in a supercell of 64 atoms, and the valence electrons relaxed (ΔSCF). Our own script subtracts the reference crystal's result", "program": "VASP 6.6.1", "known_error": "Our only tests on magnets were ten lines of Fe, Co, Ni, NiO, Co₃Sn₂S₂, CuBi₂O₄ and VN (to which r²SCAN gives moments), of which divalent Cu's lay 1.5 eV below the measured one, and the others from 0.7 below to 0.4 above, while in ionic oxides without moments most lines were about 1 eV too high."}, "notes": ["The sites of Ir are numbered as the structure lists them, and a value without a site is the mean over its atoms.", "A positive shift is a higher binding energy than the reference's. The initial-state part is from the level's depth in the ground state, and the screening part is positive where the hole is screened less well than in the reference. Satellites, vibrations and surfaces are left out.", "The level's depth is from the crystal's own cell, and the screening part from two runs of the supercell with the same settings, with the hole and without. There the hole's atom is a species of its own, and the others may have softer PAW files.", "The reference was calculated at its measured structure.", "The remaining notes are on the crystal's structure and ground state.", "r²SCAN can give a metal moments that are too large, or that the real one lacks, and can choose the wrong order."], "values": {"binding_energy_from_the_fermi_level_eV": 60.42, "binding_energy_shift_eV": -0.38, "initial_state_part_eV": -0.32, "screening_part_eV": -0.06, "binding_energy_from_the_fermi_level_by_site_eV": {"Ir1": 60.58, "Ir2": 60.34}, "binding_energy_shift_by_site_eV": {"Ir1": -0.22, "Ir2": -0.46}, "initial_state_part_by_site_eV": {"Ir1": -0.19, "Ir2": -0.38}, "screening_part_by_site_eV": {"Ir1": -0.02, "Ir2": -0.08}, "counted_from": "the Fermi level", "reference_counted_from": "the Fermi level"}, "structure": {"cell": {"a": 3.769, "c": 7.561}, "sites": [["Ni", "2a", 0, 0, 0], ["Ir", "2b", 0, 0, 0.5], ["Ir", "4d", 0, 0.5, 0.25]], "relaxed_in": "r²SCAN", "starting_structure": "a calculated one from the Materials Project"}, "ground_state": {"method": "r²SCAN", "program": "our DFT code", "energy_above_hull_meV_per_atom": 18, "magnetic_order": "ferromagnetic"}, "notes_on_the_results": {"notes": ["The spins were started in the crystal's ferromagnetic order. The reference, iridium, is calculated with no moments allowed, so any shift includes what the moments themselves do."]}, "run_times": {"this_property": ["VASP, r²SCAN ground state with its core levels, 2 runs: 13 s (1 atom, 24×24×24 k-mesh) and 8.3 min (4 atoms, 3,888 k-points, spin-polarised) on 16 vCPUs (AMD EPYC).", "VASP, r²SCAN ΔSCF core-level binding energy from a ground state and a core-hole run, 3 runs: from 4.0 min (27 atoms, 4×4×4 k-mesh) to 49 min (64 atoms, 3×3×3 k-mesh, spin-polarised) on 16 vCPUs, summing to 81 min.", "Together these used 24 vCPU-hours.", "Its runs, timed or not, include those on its reference."]}}